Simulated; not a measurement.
{"formula": "SrPtGa", "space_group": "P6_3/mmc", "property": "plasma frequency and Fermi velocity", "method": {"name": "r²SCAN", "program": "The DFT code and BoltzTraP2 26.3.1", "known_error": "In our tests on 28 metals, its plasma frequencies missed the measured ones by 13% in the median and were mostly too high, most of all in the magnets Fe and FeSn, at 1.7 and 2.6 times the measured."}, "notes": ["BoltzTraP2 interpolated the bands from 728 irreducible k-points. The sums over the Fermi surface are at 300 K, without spin–orbit coupling. The plasma frequency is Drude's, unscreened. All electrons are taken to have one mean free path λ, which isn't calculated. Correlations that make electrons heavier are left out."], "caution": "The crystal's structure or ground state is in some doubt; see the notes after the results.", "structure": {"cell": {"a": 4.323, "c": 8.943}, "sites": [["Sr", "2a", 0, 0, 0], ["Pt", "2c", "1/3", "2/3", 0.25], ["Ga", "2d", "1/3", "2/3", 0.75]], "relaxed_in": "r²SCAN", "starting_structure": "a calculated one from the Alexandria database"}, "values": {"plasma_frequency_eV": 5.42, "rms_fermi_velocity_1e5_m_per_s": 6.97, "resistivity_times_mean_free_path_1e-16_ohm_m2": 12.9, "lowest_plasma_frequency_eV": 3.87, "highest_plasma_frequency_eV": 6.05, "resistivity_times_mean_free_path_along_best_axis_1e-16_ohm_m2": 10.9, "resistivity_times_mean_free_path_along_worst_axis_1e-16_ohm_m2": 20.3}, "ground_state": {"method": "r²SCAN", "program": "dft", "energy_above_hull_meV_per_atom": 22, "magnetic_order": "none"}, "notes_on_the_results": {"notes": ["The plasma frequency is 6.05 eV in the ab plane and 3.87 along c, with a root mean square of 5.42. On their own k-mesh, these sums have 0.56 states per eV and atom at the Fermi level.", "The resistivity times λ is 10.9 × 10⁻¹⁶ Ω m² in the ab plane and 20.3 along c, with a harmonic mean of 12.9.", "The remaining notes are on the crystal's structure and ground state.", "The crystal lies 22 meV per atom above another structure of this formula, one from Alexandria in space group P2_13."]}, "run_times": {"this_property": ["r²SCAN single point with band energies, 2 runs (6 atoms, 405 k-points): 14 s (bands at 64 k-points) and 16 s (bands at 135 k-points) on 4 vCPUs (AMD EPYC).", "r²SCAN single point with band energies, 5 runs (6 atoms, 405 k-points): from 8 s (bands at 320 k-points) to 11 s (bands at 728 k-points) on 16 vCPUs (AMD EPYC), summing to 49 s.", "BoltzTraP2, band interpolation and Boltzmann transport, 4 runs (6 atoms): from 14 s (5 bands, 64 irreducible k-points) to 18 s (5 bands, 728 irreducible k-points) on 4 vCPUs (AMD EPYC), summing to 66 s.", "Together these used 19 vCPU-minutes."]}}